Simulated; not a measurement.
{"formula": "Zr2O(AsO4)2", "space_group": "C2/m", "property": "spin–orbit splittings at the band edges", "method": {"name": "r²SCAN with spin–orbit coupling", "program": "dft", "known_error": "In our tests on 11 semiconductors with no atom heavier than tellurium, r²SCAN's split-off energies were typically 5% under the measured ones (in Carrier and Wei, arXiv:cond-mat/0403409), while its gaps are usually too narrow, and its spin splittings have had only one test against measurement (Sakano et al., arXiv:1205.3005)."}, "notes": ["The bands, and so the gap, were made self-consistent with spin–orbit coupling, with no atom moved.", "The crystal has an inversion, which with time reversal keeps every level twofold, so no band's spins are split.", "Coordinates of k are in the reciprocal axes of the conventional cell.", "The remaining notes are on the crystal's structure and ground state.", "The gap in r²SCAN is typically 20 to 30% too narrow, by our tests."], "caution": "The crystal's structure or ground state is in some doubt; see the notes after the results.", "values": {"r²SCAN_gap_without_the_coupling_eV": 5.14, "r²SCAN_gap_with_the_coupling_eV": 5.14, "valence_top_at": "near k = (0.83, 0, −0.67)", "conduction_bottom_at": "near k = (0.75, 0.42, −0.33)", "valence_spin_splitting_meV": 0, "valence_spin_splitting_coefficient_α_eV_Å": 0, "conduction_spin_splitting_meV": 0, "conduction_spin_splitting_coefficient_α_eV_Å": 0}, "structure": {"cell": {"a": 14.041, "b": 6.864, "c": 10.437, "beta": 132.33}, "sites": [["Zr", "4i", 0.0447, 0, 0.3599], ["Zr", "4i", 0.1502, 0, 0.0946], ["As", "4i", 0.25, 0, 0.8375], ["As", "4i", 0.373, 0, 0.5437], ["O", "4i", 0.042, 0, 0.1564], ["O", "4i", 0.1115, 0, 0.6247], ["O", "4i", 0.168, 0, 0.9055], ["O", "4i", 0.2446, 0, 0.5265], ["O", "4i", 0.3221, 0, 0.3444], ["O", "8j", 0.0377, 0.3003, 0.3509], ["O", "8j", 0.1608, 0.3019, 0.0969]], "relaxed_in": "r²SCAN", "starting_structure": "a guess, made by putting other elements into another crystal's structure, and relaxing or resizing it with learned potentials"}, "ground_state": {"method": "r²SCAN", "program": "dft", "energy_above_hull_meV_per_atom": 0, "magnetic_order": "none"}, "notes_on_the_results": {"notes": ["Without the coupling, neither edge is a threefold level that lies clear of the other bands, so no split-off energy is given.", "The remaining notes are on the crystal's structure and ground state.", "Learned potentials relaxed some other structures of this formula and put them higher, and DFT didn't calculate them, so one may still be lower."]}, "run_times": {"this_property": ["r²SCAN+SOC single point with band energies (26 atoms, 36 k-points, with a search for the band edges over many further k-points): 26 s on 16 vCPUs (AMD EPYC)."]}}